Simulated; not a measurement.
{"formula": "CrFe14Ga", "space_group": "Cmmm", "property": "magnetic ground state among collinear orders", "method": {"name": "r²SCAN", "program": "dft", "known_error": "On metals of V to Ni other than oxides and halides in our tests, it told rightly whether a magnet has a net moment or is an antiferromagnet in 82 of 96, made strong magnets' net moments 14% too large on average, and gave moments to 13 of 22 that have no magnetic order. Its competing phases and elements may have used any of our builds. Put on one zero, their energies agreed within 0.13 meV per atom in nine of ten, but about one magnetic run in fifty ended in another state."}, "notes": ["The moments are spins alone, and a site's is that within a sphere whose radius is about 0.4 of its atom's shortest bond.", "A label such as Fe1 counts that element's sites, in the structure's order.", "Moments that are too large can reverse the polarisation's sign, as they do in iron.", "r²SCAN puts the magnetic metals Cr, Fe and Co too low in energy beside many of their compounds, so one that has been made can seem unstable, most of all where that element is among its competing phases.", "In our tests r²SCAN made most magnetic metals' net moments too large, a few by over half. A weak moment can be several times too large, and even a large one may not be real."], "caution": "Some of these results are doubtful; see the notes after them.", "structure": {"cell": {"a": 5.847, "b": 8.085, "c": 8.073}, "sites": [["Cr", "2a", 0, 0, 0], ["Fe", "2c", 0.5, 0, 0.5], ["Fe", "2d", 0, 0, 0.5], ["Fe", "4e", 0.25, 0.25, 0], ["Fe", "4f", 0.25, 0.25, 0.5], ["Fe", "8n", 0, 0.2523, 0.2482], ["Fe", "8o", 0.2481, 0, 0.2554], ["Ga", "2b", 0.5, 0, 0]], "relaxed_in": "r²SCAN", "starting_structure": "a calculated one from the Alexandria database"}, "values": {"magnetic_order": "ferrimagnetic", "kind_of_order_is_decided_in_this_method": true, "net_moment_μB_per_formula_unit": 33.45, "magnetisation_T": 2.04, "site_moments_μB": {"Cr": -2.7, "Fe1": 2.8, "Fe2": 2.71, "Fe3": 2.64, "Fe4": 2.82, "Fe5": 2.73, "Fe6": 2.74, "Ga": -0.08}, "spin_polarisation_at_fermi_level_percent": -38, "list_of_orders": [{"order": "the ground state's order (spins opposed in none of the Fe2–Fe6 pairs at 2.45 Å, none of the Fe1–Fe6 pairs at 2.46 Å, none of the Fe3–Fe5 pairs at 2.48 Å, all of the Cr–Fe3 pairs at 2.49 Å and none of the Fe1–Fe4 pairs at 2.49 Å)", "energy_meV_per_magnetic_atom": 0}, {"order": "spins opposed in none of the Fe2–Fe6 pairs at 2.45 Å, none of the Fe1–Fe6 pairs at 2.46 Å, half of the Fe3–Fe5 pairs at 2.48 Å, half of the Cr–Fe3 pairs at 2.49 Å and none of the Fe1–Fe4 pairs at 2.49 Å", "energy_meV_per_magnetic_atom": 56}, {"order": "spins opposed in none of the Fe2–Fe6 pairs at 2.45 Å, none of the Fe1–Fe6 pairs at 2.46 Å, none of the Fe3–Fe5 pairs at 2.48 Å, all of the Cr–Fe3 pairs at 2.49 Å and half of the Fe1–Fe4 pairs at 2.49 Å", "energy_meV_per_magnetic_atom": 91}, {"order": "spins opposed in all of the Fe2–Fe6 pairs at 2.45 Å, none of the Fe1–Fe6 pairs at 2.46 Å, none of the Fe3–Fe5 pairs at 2.48 Å, all of the Cr–Fe3 pairs at 2.49 Å and none of the Fe1–Fe4 pairs at 2.49 Å", "energy_meV_per_magnetic_atom": 99}]}, "ground_state": {"method": "r²SCAN", "program": "dft", "energy_above_hull_meV_per_atom": 29}, "notes_on_the_results": {"notes": ["By their coarse meshes of k-points, the list's energies can be several meV off.", "The polarisation is averaged over about 0.1 eV, and is negative since it favours the minority spin.", "Spins are parallel out to 2.46 Å, and opposed in all of the Cr–Fe3 pairs at 2.49 Å and in none of the Fe1–Fe4 pairs at 2.49 Å.", "This is the lowest state found from 89 collinear starts. The list's distances and energies, per Cr or Fe atom, are from rougher runs with fewer k-points, on the structure relaxed from parallel spins. Some spins of a parallel start turned over by themselves, so there is no relaxed parallel state to compare with. The list leaves out further states, from +112 up."]}}